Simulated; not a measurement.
{"formula": "YGaTeO6", "space_group": "P-31c", "property": "effective masses", "method": {"name": "r²SCAN without spin–orbit coupling or phonons, as the bare bands' conductivity masses, averaged over each edge's carriers at 300 K", "program": "The DFT code and BoltzTraP2 26.3.1", "known_error": "We have no test on bands as narrow as its holes', whose masses depend strongly on the functional, and whose real carriers often hop as small polarons, while in our tests the electrons' masses of 12 semiconductors were 8% off HSE06's."}, "notes": ["A carrier's mass is the harmonic mean over directions.", "The distance to the next band is the least at one k-point, among the states within 0.1 eV of the edge.", "Coordinates of k are in the reciprocal axes of the conventional cell.", "The remaining notes are on the crystal's structure and ground state.", "The gap in r²SCAN is typically 20 to 30% too narrow, by our tests."], "caution": "Some of these results are doubtful; see the notes after them.", "structure": {"cell": {"a": 5.101, "c": 9.781}, "sites": [["Y", "2b", 0, 0, 0], ["Ga", "2c", "1/3", "2/3", 0.25], ["Te", "2d", "2/3", "1/3", 0.25], ["O", "12i", 0.0085, 0.3665, 0.6402]], "relaxed_in": "r²SCAN", "starting_structure": "a calculated one from the Alexandria database"}, "values": {"electron_mass_mₑ": 0.51, "electron_masses_by_direction_mₑ": {"in the ab plane": 0.47, "along c": 0.58}, "electron_density_of_states_mass_mₑ": 0.49, "effective_density_of_conduction_states_at_300_K_per_cm3": 8.6e+18, "conduction_bottom_at": "Γ", "distance_to_the_next_conduction_band_eV": 0.81, "hole_mass_mₑ": 6.2, "hole_masses_by_direction_mₑ": {"in the ab plane": 7.6, "along c": 4.6}, "hole_density_of_states_mass_mₑ": 18, "effective_density_of_valence_states_at_300_K_per_cm3": 1.8e+21, "valence_top_at": "near k = (0.22, 0.18, 0.16)", "distance_to_the_next_valence_band_eV": 0.0}, "ground_state": {"method": "r²SCAN", "program": "dft", "energy_above_hull_meV_per_atom": 0, "magnetic_order": "none"}, "notes_on_the_results": {"notes": ["A check of the slopes at some points suggests that the interpolation makes the holes about 8% too heavy."]}, "run_times": {"this_property": ["r²SCAN single point with band energies, 3 runs (18 atoms, 48 k-points): from 9 s (bands at 1 k-point) to 17 s (bands at 43 k-points) on 4 vCPUs (AMD EPYC), summing to 39 s.", "r²SCAN single point with band energies, 3 runs (18 atoms, 48 k-points): from 13 s to 15 s (both of those: bands at 320 k-points) on 16 vCPUs (AMD EPYC), summing to 42 s.", "BoltzTraP2, band interpolation and Boltzmann transport (18 atoms, 8 bands, 277 irreducible k-points): 8 s on 4 vCPUs (AMD EPYC).", "Together these used 14 vCPU-minutes."]}}